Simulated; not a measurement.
{"formula": "LaYO2I2", "space_group": "P4mm", "property": "relaxed structure and formation energy", "method": {"name": "r²SCAN+rVV10", "program": "dft", "known_error": "On layered crystals in our tests, it missed measured formation enthalpies by 0.08 eV per atom and volumes by 1.9% on average. Its competing phases and elements may have used any of our builds. Put on one zero, their energies agreed within 0.13 meV per atom in nine of ten, but about one magnetic run in fifty ended in another state."}, "notes": ["A learned potential took the relaxation's first steps, and DFT finished it. No distortion of lower symmetry was looked for, except any that an order of spins or orbitals brings, so the crystal may be unstable against one.", "The values with spin–orbit coupling rest on a further run, with no atom moved. All the others leave it out.", "The hull is built from a list of measured and predicted phases of these elements, in the same method. Most of those were relaxed by a learned potential and then loosely by DFT, which in a few left the potential's cell as it was.", "In our tests the cohesive energies of 22 transition metals missed by 0.4 eV per atom on average, and a compound carries its elements' errors in proportion.", "A label such as I1 counts that element's sites, in the structure's order.", "Our list of phases has no other structure of this formula, so none was compared.", "The gap in r²SCAN+rVV10 is typically 20 to 30% too narrow, by our tests.", "With spin–orbit coupling a gap in r²SCAN+rVV10 is usually too narrow, so it needn't be nearer the real one than the gap without."], "values": {"formation_energy_eV_per_atom": -3.053, "energy_above_hull_meV_per_atom": 21, "cohesive_energy_eV_per_atom": 5.92, "band_gap_eV": 3.75, "gap_is_direct": false, "least_direct_gap_eV": 3.76, "density_g_per_cm3": 5.69, "volume_Å3_per_atom": 24.97, "magnetic_order": "none", "formation_energy_with_spin_orbit_eV_per_atom": -3.045, "band_gap_with_spin_orbit_eV": 3.45, "least_direct_gap_with_spin_orbit_eV": 3.45, "dimensions_of_bonding": 2, "is_polar": true, "nearest_neighbours_Å": {"Y–O": 2.27, "La–O": 2.37, "Y–I": 3.41, "La–I": 3.43}, "neighbours": {"La": "4 O at 2.37 Å and 4 I at 3.43 Å [LaO₄I₄ square antiprism; 1 more I at 4.16 Å]", "Y": "4 O at 2.27 Å and 4 I at 3.41 Å [YO₄I₄ square antiprism]", "O": "2 Y at 2.27 Å and 2 La at 2.37 Å", "I1": "4 Y at 3.41 Å", "I2": "4 La at 3.43 Å"}, "shortest_distances_of_other_pairs_Å": {"La–Y": 3.65}, "lowest_mixture_of_other_formulas": [{"formula": "LaOI", "space_group": "P4/nmm", "share_of_atoms": 0.5, "formation_energy_eV_per_atom": -3.103, "structure_is_from": "the Materials Project"}, {"formula": "YOI", "space_group": "P4/nmm", "share_of_atoms": 0.5, "formation_energy_eV_per_atom": -3.046, "structure_is_from": "the Materials Project"}], "energy_above_that_mixture_meV_per_atom": 21}, "structure": {"cell": {"a": 4.031, "c": 9.222}, "sites": [["La", "1a", 0, 0, 0], ["Y", "1b", 0.5, 0.5, 0.2473], ["O", "2c", 0.5, 0, 0.1345], ["I", "1a", 0, 0, 0.451], ["I", "1b", 0.5, 0.5, 0.7926]], "relaxed_in": "r²SCAN+rVV10", "before_relaxation": {"source": "a calculated one from the Open Quantum Materials Database", "space_group": "P4mm", "cell": {"a": 4.042, "c": 9.256}, "sites": [["La", "1a", 0, 0, 0], ["Y", "1b", 0.5, 0.5, 0.2474], ["O", "2c", 0.5, 0, 0.1333], ["I", "1a", 0, 0, 0.4533], ["I", "1b", 0.5, 0.5, 0.7923]]}}, "notes_on_the_results": {"notes": ["Through its 4 O and 4 I, La shares faces with 4 La, edges with 4 Y, and corners with 4 La. Through its 4 O and 4 I, Y shares faces with 4 Y, edges with 4 La, and corners with 4 Y.", "The strongest bonds, judged by their lengths, form layers, and the shortest contact between those is I–I at 4.25 Å.", "The formation energy is relative to double hcp La, hcp Y (ferromagnetic in r²SCAN+rVV10, unlike the real metal; the moments lower that metal by about 40 meV per Y atom), O₂ molecules and solid I₂.", "No moments survive from a start with parallel spins.", "The band gap is indirect, from a point near k = (0.27, 0, 0) to Γ. The least direct gap lies at Γ. Here k is in the reciprocal axes of the conventional cell."]}, "run_times": {"relaxation_and_ground_state": ["The learned potential PET-MAD, first guess at the structure, which DFT may not use (6 atoms): 10 s on 4 vCPUs (AMD EPYC).", "r²SCAN+rVV10 single point, 2 runs (6 atoms): 9 s (75 k-points) and 17 s (64 k-points, spin-polarised) on 4 vCPUs (Intel Xeon).", "r²SCAN+rVV10 relaxation, 2 runs (6 atoms): 12 s (64 k-points, 7 steps) and 19 s (256 k-points, 3 steps) on 4 vCPUs (Intel Xeon).", "r²SCAN+rVV10 single point with band energies, 2 runs (6 atoms, 64 k-points): 8 s (bands at 17 k-points) and 13 s (bands at 63 k-points) on 4 vCPUs (Intel Xeon).", "r²SCAN+rVV10+SOC single point with band energies (6 atoms, 75 k-points, bands at 12 k-points): 21 s on 4 vCPUs (Intel Xeon).", "r²SCAN+rVV10+SOC single point with band energies (6 atoms, 75 k-points, with a search for the band edges over many further k-points): 5 s on 16 vCPUs (AMD EPYC).", "Together these used 8.6 vCPU-minutes."]}}